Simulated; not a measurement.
{"formula": "YCu6In6", "space_group": "Immm", "property": "optical response and colour of a metal", "method": {"name": "r²SCAN", "program": "dft", "known_error": "In our tests on 21 metals, its reflectance near 633 nm missed the measured one by 4 percentage points in the median, but by 19 to 28 in copper, TiN and AuAl₂, and in an earlier test by 38 in VN."}, "notes": ["The spectrum is that of independent particles, without local fields or spin–orbit coupling. The free electrons' damping isn't calculated, but taken as 0.1 eV. The transitions between bands are smeared by 0.1 eV, and their lifetimes, which would smooth peaks and dips, are left out.", "A reflectance is a flat surface's at normal incidence, and the colour is that of its mirror reflection in daylight. They and ε are means over polarisations. The film is free-standing and has that mean ε, and the sunlight is AM1.5G. The sphere is far smaller than the wavelength, and a value for a range is a mean over photon energy. The dip is the lowest clear local minimum from 390 to 750 nm, and its place is only rough.", "r²SCAN puts the filled d bands of Cu too high, so any transitions from them begin too low, in a true metal by some tenths of an eV.", "The lowest plasmon is taken as the first energy at which ε₁ rises through zero with an ε₂ under 2, or under 5 if that zero is sharp. The strongest peak of energy loss can lie far higher. Over 8 eV ε₁ often grazes zero, so the plasmon can be many eV wide, and another zero could have counted. Its energy hasn't been tested against measurement."], "structure": {"cell": {"a": 5.418, "b": 9.098, "c": 9.188}, "sites": [["Y", "2a", 0, 0, 0], ["Cu", "4h", 0, 0.2627, 0.5], ["Cu", "8k", 0.25, 0.25, 0.25], ["In", "4g", 0, 0.3378, 0], ["In", "4i", 0, 0, 0.342], ["In", "4j", 0.5, 0, 0.182]], "relaxed_in": "r²SCAN", "starting_structure": "a calculated one from the Materials Project"}, "values": {"unscreened_plasma_energy_of_free_electrons_eV": 5.26, "least_unscreened_plasma_energy_over_polarisations_eV": 4.95, "polarisation_of_plasmon_and_onset": "along a", "lowest_plasmon_eV": 12.4, "interband_onset_eV": null, "reflectance_percent": {"450 nm": 65, "550 nm": 63, "633 nm": 59, "650 nm": 58}, "permittivity_at_633_nm": {"ε1": 1.3, "ε2": 28}, "dip_in_reflectance": {"wavelength_nm": 670, "reflectance_percent": 58}, "interband_ε2": {"0.5 eV": 67, "0.75 eV": 46, "1 eV": 38, "1.25 eV": 30, "1.5 eV": 27, "2 eV": 29, "3 eV": 15, "5 eV": 5.7}, "colour_CIELAB": {"L*": 83, "a*": -1, "b*": -2, "C*": 2}, "sunlight_absorbed_by_an_opaque_piece_percent": 34, "daylight_through_a_10_nm_film_percent": 15, "width_of_hyperbolic_range_eV": 0.0, "absorption_of_a_small_sphere_in_water_um2_per_um3": {"400 to 700 nm": 11, "700 to 1350 nm": 4.6}, "mean_interband_ε2_from_800_to_2500_nm": 39}, "ground_state": {"method": "r²SCAN", "program": "dft", "energy_above_hull_meV_per_atom": 0, "magnetic_order": "none"}, "notes_on_the_results": {"notes": ["The free electrons' plasma energy is 5.26 eV (5.8 along a, 5.0 along b and 4.9 along c). The plasmon is given for light polarised along a, where the crystal conducts best. With the transitions between bands, the lowest plasmon lies at 12.40 eV, where that polarisation's ε₁ rises through zero and ε₂, with the free electrons' part, is 0.65.", "For light polarised along a, the ε₂ of the transitions between bands is already over 1 at 0.3 eV, the lowest energy that is looked at, so no onset is given. A clear window, in which it stays under 1 just above the plasmon, is looked for only where the plasmon lies under 5 eV.", "At 633 nm, by axis, ε is −3.0 + 24i along a, 9.0 + 35i along b and −2.1 + 26i along c.", "The absorption of a small sphere of it in water has no strong, clear peak between 0.5 and 5 eV, but rises to 88 μm² per μm³ by 5 eV. The sphere's plasmon needs ε₁ near −3.5 and a small ε₂.", "From 1.32 eV to 2.12 eV, ε₁ is negative for one polarisation and positive for another. But to count as hyperbolic it has to be larger in size than ε₂ in both, and no such range is 0.05 eV wide. Within that stretch it comes nearest at 1.73 eV, where ε is −7.1 + 22i along a, 8.0 + 25i along b and −4.9 + 24i along c."]}, "run_times": {"this_property": ["r²SCAN single point with independent-particle optics (13 atoms, 256 k-points, 128-point k-mesh for the optics, 176 bands, k·p interpolation between the k-points): 2.6 min on 4 vCPUs (AMD EPYC)."]}}